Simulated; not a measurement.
{"formula": "CoV5(PO4)6", "space_group": "P1", "property": "refractive index and optical absorption", "method": {"name": "r²SCAN+U by independent particles, moved to HSE06's gap, without excitons, local fields, phonons or spin–orbit coupling", "program": "dft", "known_error": "We have no test on magnets, and in our tests on 54 other crystals with direct gaps over 1.2 eV, it missed the refractive index measured below the gap by 3% on average."}, "notes": ["HSE06 can hold up moments and open a false gap in a compound that is really a metal, as many with one d electron or a mixed valence are.", "The onsets share the error of HSE06's gap. In our tests on 44 magnetic insulators of 3d metals, HSE06 missed the measured gap, mostly an edge of absorption, by 0.7 eV on average, and was usually too wide.", "Coordinates of k are in the reciprocal axes of the conventional cell.", "The remaining notes are on the crystal's structure and ground state.", "In our tests on oxides, the gap in r²SCAN with a U missed measured ones by 0.5 eV on average, and was about as often too wide as too narrow.", "r²SCAN+U can choose the wrong magnetic order, or give one to a crystal that really has none.", "With a U, an order of the d orbitals can distort a crystal far more than it really does."], "caution": "Some of these results are doubtful; see the notes after them.", "values": {"refractive_index_at_long_wavelengths": 2.2, "electronic_permittivity": 4.82, "refractive_index_at_589_nm": 2.08, "refractive_index_at_589_nm_by_polarisation": {"at 23° from c": 2.02, "at 57° from b": 2.1, "at 47° from a": 2.13}, "birefringence_at_long_wavelengths": 0.606, "birefringence_at_589_nm": 0.109, "abbe_number": null, "onset_of_direct_absorption_at_1_per_μm_eV": 0.7, "onset_above_band_gap_eV": 0.01, "onset_of_direct_absorption_at_10_per_μm_eV": 0.72, "direct_absorption_at_589_nm_per_μm": 3.7, "efficiency_of_an_ideal_solar_cell_0.5_μm_thick_by_direct_absorption_percent": 17.1}, "structure": {"cell": {"a": 8.336, "b": 8.357, "c": 8.422, "alpha": 61.25, "beta": 61.32, "gamma": 61.62}, "sites": [["Co", "1a", 0, 0, 0], ["V", "1a", 0.1456, 0.1394, 0.1413], ["V", "1a", 0.2898, 0.2799, 0.2832], ["V", "1a", 0.5006, 0.4972, 0.4974], ["V", "1a", 0.6451, 0.638, 0.6404], ["V", "1a", 0.7911, 0.7834, 0.7855], ["P", "1a", 0.1003, 0.3925, 0.6862], ["P", "1a", 0.1924, 0.8915, 0.5978], ["P", "1a", 0.3975, 0.6855, 0.0994], ["P", "1a", 0.5997, 0.1846, 0.891], ["P", "1a", 0.6911, 0.0972, 0.395], ["P", "1a", 0.8975, 0.5938, 0.1853], ["O", "1a", 0.0317, 0.8204, 0.6422], ["O", "1a", 0.054, 0.3902, 0.1965], ["O", "1a", 0.0969, 0.2406, 0.8847], ["O", "1a", 0.1377, 0.326, 0.5315], ["O", "1a", 0.1661, 0.9543, 0.7483], ["O", "1a", 0.2014, 0.0494, 0.3962], ["O", "1a", 0.2441, 0.8851, 0.0961], ["O", "1a", 0.2579, 0.4749, 0.6309], ["O", "1a", 0.3286, 0.5292, 0.1368], ["O", "1a", 0.3939, 0.7315, 0.5682], ["O", "1a", 0.3962, 0.1916, 0.048], ["O", "1a", 0.4782, 0.6307, 0.2551], ["O", "1a", 0.5379, 0.1341, 0.3234], ["O", "1a", 0.5557, 0.7049, 0.8988], ["O", "1a", 0.572, 0.3861, 0.7315], ["O", "1a", 0.6346, 0.2537, 0.4751], ["O", "1a", 0.6479, 0.0238, 0.8214], ["O", "1a", 0.7114, 0.8952, 0.5515], ["O", "1a", 0.7369, 0.5667, 0.3862], ["O", "1a", 0.7481, 0.1604, 0.9576], ["O", "1a", 0.8283, 0.6384, 0.0257], ["O", "1a", 0.8911, 0.0968, 0.2407], ["O", "1a", 0.8981, 0.5522, 0.7058], ["O", "1a", 0.9645, 0.7441, 0.1577]], "relaxed_in": "r²SCAN+U (U = 2.3 eV on Co and 1 eV on V)", "starting_structure": "a calculated one from the Materials Project"}, "ground_state": {"method": "r²SCAN+U", "program": "dft", "energy_above_hull_meV_per_atom": 63, "magnetic_order": "ferrimagnetic"}, "notes_on_the_results": {"notes": ["Every transition is moved up by 0.46 eV, which makes the least direct gap 0.70 eV, as in HSE06. That is also its band gap.", "The transition across r²SCAN+U's least direct gap, at a point near k = (0.6, −0.01, 0.39), is weak: its Kane energy 2|p|²/m is 0.02 eV, as a mean over polarisations. No transition at that point up to 3.0 eV higher has a mean Kane energy of 1 eV. But absorption is strong just above that gap, so the transition across the least direct gap doesn't describe the edge.", "Some polarisation reaches 1 per μm at 0.70 eV, and at 1.20 eV all of them do, a spread of 0.50 eV. The first polarisation lies at 28° from b and the last at 15° from a, 31° apart. In between, the strongest absorption falls back to 0.02 per μm, at 1.12 eV.", "Up to 8 eV, the mean ε₂, smoothed by 0.1 eV, has peaks of 0.50 at 1.8 eV, 0.76 at 2.5 eV and 1.7 at 4.4 eV.", "Light of 589 nm lies above the direct gap, so the index there is the real part of a complex one, which we haven't tested and which can change fast with the wavelength. The mean index rises by 0.0552 from 656 to 486 nm, for an Abbe number of 19.3, which doesn't count, since the crystal absorbs at or near those wavelengths.", "Sunlight (AM1.5G) offers 60.8 mA/cm² above the band gap of 0.70 eV, of which a film 500 nm thick on a mirror, with no reflection at its front, absorbs 45.0. With only the radiative loss of a perfect absorber with that gap, a film's efficiency would be 17.1%. That is as uncertain as the absorption near the edge.", "The shift exceeds the gap that it corrects, so the strength of the absorption near the edge is uncertain. Where that absorption is strong, the index is uncertain too, even at long wavelengths. In a magnet one shift for all transitions is crude, and those within an ion's own shell, which colour many such crystals, are missing.", "The remaining notes are on the crystal's structure and ground state.", "The crystal's structure is within 0.1 Å of space group R3.", "The crystal's relaxation began in space group R3 with 36 atoms in the primitive cell, and didn't keep that symmetry."]}, "run_times": {"this_property": ["HSE06 single point with band energies, 3 runs (36 atoms, 3×3×3 k-mesh, spin-polarised): from 2.6 min to 3.2 min (both of those: bands at 8 k-points) on 32 vCPUs (AMD EPYC), summing to 8.7 min.", "PBEsol+U single point, 2 runs (36 atoms, 8 k-points, spin-polarised): 24 to 41 s each on 4 vCPUs (AMD EPYC).", "PBEsol+U search for the lowest filling of the orbitals (36 atoms, 8 k-points, spin-polarised, light settings): 9.4 min on 4 vCPUs (AMD EPYC).", "r²SCAN+U single point with independent-particle optics (36 atoms, 192 k-points, 255 bands, k·p interpolation between the k-points, spin-polarised): 9.1 min on 16 vCPUs (AMD EPYC).", "r²SCAN+U single point with independent-particle optics (36 atoms, 192 k-points, 1 k-point for the optics, 71 empty bands, spin-polarised): 23 min on 16 vCPUs (Intel Xeon).", "Together these used 14 vCPU-hours."]}}